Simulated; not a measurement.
{"formula": "AgAu7In2Bi2", "space_group": "C2/m", "property": "relaxed structure and formation energy", "method": {"name": "r²SCAN", "program": "dft", "known_error": "On alloys and other crystals with few anions or none in our tests, it missed measured formation enthalpies by 0.05 eV per atom and volumes by 1.5% on average. Its competing phases and elements may have used any of our builds. Put on one zero, their energies agreed within 0.13 meV per atom in nine of ten, but about one magnetic run in fifty ended in another state."}, "notes": ["The values with spin–orbit coupling rest on a further run, with no atom moved. All the others leave it out.", "The hull is built from a list of measured and predicted phases of these elements, in the same method. Most of those were relaxed by a learned potential and then loosely by DFT, which in a few left the potential's cell as it was.", "In our tests the cohesive energies of 22 transition metals missed by 0.4 eV per atom on average, and a compound carries its elements' errors in proportion.", "Without spin–orbit coupling, which lowers free atoms of Tl, Pb, Bi and Po, the cohesive energy is too high.", "The states at the Fermi level are averaged over about 0.1 eV.", "A label such as Au1 counts that element's sites, in the structure's order.", "Our list of phases has no other structure of this formula, so none was compared."], "values": {"formation_energy_eV_per_atom": -0.039, "energy_above_hull_meV_per_atom": 84, "cohesive_energy_eV_per_atom": 3.05, "band_gap_eV": 0.0, "states_at_fermi_level_per_eV_per_atom": 0.38, "unenhanced_sommerfeld_coefficient_mJ_per_K2_per_mol_of_atoms": 0.9, "density_g_per_cm3": 13.33, "volume_Å3_per_atom": 22.16, "magnetic_order": "none", "formation_energy_with_spin_orbit_eV_per_atom": -0.033, "band_gap_with_spin_orbit_eV": 0.0, "states_at_fermi_level_with_spin_orbit_per_eV_per_atom": 0.35, "dimensions_of_bonding": 3, "is_polar": false, "nearest_neighbours_Å": {"Au–In": 2.71, "Au–Bi": 2.86, "Ag–Au": 2.93, "Au–Au": 2.93}, "neighbours": {"Ag": "12 Au (8 at 2.93 and 4 at 2.94 Å) [cuboctahedron]", "Au1": "8 Au (4 at 2.93 and 4 at 2.94 Å) and 4 Ag at 2.93 Å [cuboctahedron]", "Au2": "1 In at 2.71 Å, 5 Bi at 2.86 to 3.02 Å and 1 Au at 2.93 Å", "Au3": "2 In at 2.79 and 2.80 Å, 6 Au (4 at 2.93 and 2 at 2.94 Å) and 2 Ag at 2.93 and 2.94 Å", "In": "5 Au (1 at 2.71, 2 at 2.79 and 2 at 2.80 Å) and 3 Bi (1 at 3.38 and 2 at 3.69 Å)", "Bi": "5 Au at 2.86 to 3.02 Å, 3 In (1 at 3.38 and 2 at 3.69 Å) and 1 Bi at 3.61 Å"}, "lowest_mixture_of_other_formulas": [{"formula": "Au2InBi", "space_group": "Pmmn", "share_of_atoms": 0.667, "formation_energy_eV_per_atom": -0.155, "structure_is_by_analogy": true}, {"formula": "AgAu3", "space_group": "Pm-3m", "share_of_atoms": 0.333, "formation_energy_eV_per_atom": -0.06, "structure_is_from": "the Materials Project"}], "energy_above_that_mixture_meV_per_atom": 84}, "structure": {"cell": {"a": 5.866, "b": 5.863, "c": 15.5, "beta": 93.83}, "sites": [["Ag", "2a", 0, 0, 0], ["Au", "2b", 0, 0.5, 0], ["Au", "4i", 0.3475, 0, 0.5712], ["Au", "8j", 0.2249, 0.2505, 0.8657], ["In", "4i", 0.4513, 0, 0.7441], ["Bi", "4i", 0.1377, 0, 0.3991]], "relaxed_in": "r²SCAN", "before_relaxation": {"source": "a calculated one from the Alexandria database", "space_group": "C2/m", "cell": {"a": 5.946, "b": 5.878, "c": 15.483, "beta": 94.61}, "sites": [["Ag", "2a", 0, 0, 0], ["Au", "2b", 0, 0.5, 0], ["Au", "4i", 0.3361, 0, 0.5634], ["Au", "8j", 0.2214, 0.2504, 0.8638], ["In", "4i", 0.4434, 0, 0.7396], ["Bi", "4i", 0.1324, 0, 0.389]]}}, "notes_on_the_results": {"notes": ["DFT reaches this structure both by itself and after a learned potential has taken the relaxation's first steps. No distortion of lower symmetry was looked for, except any that an order of spins or orbitals brings, so the crystal may be unstable against one.", "The formation energy is relative to fcc Ag, fcc Au, tetragonal In and rhombohedral Bi.", "No lower state came from starting with parallel spins."]}, "run_times": {"relaxation_and_ground_state": ["The learned potential PET-MAD, first guess at the structure, which DFT may not use (12 atoms): 15 s on 4 vCPUs (AMD EPYC).", "r²SCAN single point, 4 runs (12 atoms): from 20 s (120 k-points, light settings) to 25 s (32 k-points, spin-polarised) on 4 vCPUs (Intel Xeon), summing to 92 s.", "r²SCAN single point, 6 runs (12 atoms): from 12 s (120 k-points, spin-polarised, light settings) to 28 s (392 k-points) on 16 vCPUs (Intel Xeon), summing to 1.9 min.", "r²SCAN relaxation, 5 runs (12 atoms): from 5 s (64 k-points, 4 steps) to 39 s (392 k-points, 7 steps) on 16 vCPUs, summing to 2.0 min.", "r²SCAN single point with band energies (12 atoms, 192 k-points, bands at 233 k-points): 17 s on 16 vCPUs (AMD EPYC).", "r²SCAN single point with density of states (12 atoms, 98 k-points, 784-point k-mesh for the density of states): 10 s on 16 vCPUs (AMD EPYC).", "r²SCAN+SOC single point with density of states (12 atoms, 98 k-points, 784-point k-mesh for the density of states): 3.0 min on 16 vCPUs (Intel Xeon).", "Together these used 2.1 vCPU-hours."]}}